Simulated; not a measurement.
{"formula": "Sc3SbTe3", "space_group": "I4_132", "property": "electric field gradients and quadrupole couplings", "method": {"name": "r²SCAN+rVV10", "program": "dft", "known_error": "In our tests on 74 crystals, 83 quadrupole couplings of various elements lay typically 10% from the measured ones, and within 25% four times in five, though small ones can be far off."}, "notes": ["The gradients are for atoms at rest. Vzz is the tensor's principal value of largest size. A coupling is the size of eQVzz/h, for the isotope's tabulated quadrupole moment Q (Stone, IAEA, INDC(NDS)-0833, 2021).", "Spin–orbit coupling is left out, which can move the gradients at and beside Sb and Te. In our tests it moved some heavy elements' by next to nothing, and Bi's in Bi₂Se₃ by over half."], "caution": "Some of these results are doubtful; see the notes after them.", "structure": {"cell": {"a": 11.675}, "sites": [["Sc", "24g", 0.125, 0.1261, 0.3761], ["Sb", "8a", 0.125, 0.125, 0.125], ["Te", "24h", 0.125, 0.3751, 0.8749]], "relaxed_in": "r²SCAN+rVV10", "starting_structure": "a calculated one from the Alexandria database"}, "values": {"sites": {"Sc": {"Vzz_1e21_V_per_m2": -1.27, "asymmetry": 0.26, "isotope": "45Sc", "quadrupole_coupling_size_MHz": 6.78, "highest_NQR_line_MHz": 1.44}, "Sb": {"Vzz_1e21_V_per_m2": 0.27, "asymmetry": 0.0, "Vzz_axis": "along ⟨111⟩", "isotope": "121Sb", "quadrupole_coupling_size_MHz": 3.6, "highest_NQR_line_MHz": 1.08}, "Te": {"Vzz_1e21_V_per_m2": 4.21, "asymmetry": 0.16}}}, "ground_state": {"method": "r²SCAN+rVV10", "program": "dft", "energy_above_hull_meV_per_atom": 8, "magnetic_order": "none"}, "notes_on_the_results": {"notes": ["At Sb, a coarser mesh of k-points changes the gradient by 12%.", "Among the atoms of Sb, Vzz lies along 4 different directions.", "By Löwdin's projections, Sb's p orbital along the axis of Vzz holds 1.38 electrons, and the two across it 1.38 each on average. These counts move charge from anions to cations, so they compare only between sites with like neighbours, and to about 0.03 electron. In our tests an imbalance of under 0.2 electron followed the gradient poorly.", "At Sc and Te, a coarser mesh of k-points may change the gradient by up to a quarter, or by 0.04 × 10²¹ V/m² where it is small.", "The remaining notes are on the crystal's structure and ground state.", "Spin–orbit coupling takes the ground state's density of states at the Fermi level from 0.06 to 0.08 per eV per atom."]}, "run_times": {"this_property": ["r²SCAN+rVV10 single point with electric field gradients, 2 runs (28 atoms): 18 s (4×4×4 k-mesh) and 23 s (5×5×5 k-mesh) on 16 vCPUs (AMD EPYC).", "r²SCAN+rVV10 single point (28 atoms, 5×5×5 k-mesh): 26 s on 16 vCPUs (AMD EPYC).", "Together these used 18 vCPU-minutes."]}}